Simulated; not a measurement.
{"step": "Ni(EtCp)2* → Ni(EtCp)* + (EtCp)*", "abbreviations": {"EtCp": "ethylcyclopentadienyl, C7H9"}, "face": "NiAl(100)", "about": "Part of a network of reactions for the thermal atomic layer deposition of NiAl on itself. The slab was cut from the crystal at rev-vdW-DF2's lattice (a = 2.881 Å), and is 8.6 Å thick, with its lowest 57% of atoms held and Al outermost. In rev-vdW-DF2 its surface energy is 26% above that of the lowest face that was tried, (110), at chemical potentials midway between those of the film's equilibria with its two neighbouring solids. In rev-vdW-DF2's tests of this slab with Cl, CO and an adatom, a finer k-mesh than the energies' moved an energy of adsorption by up to 0.02 eV (1.4%), a wider cell (where the site was the same) by 0.007 eV (0.4%), and more held layers by 0.03 eV (1.9%), where the percentages are of those energies' mean size.", "method": "Plane-wave PAW DFT in our DFT code. rev-vdW-DF2 made the structures and vibrations, from starts that learned potentials proposed, and r²SCAN+rVV10, optB88-vdW and RPBE are single points on those structures. optB88-vdW is close kin to rev-vdW-DF2, so their agreement shows little, and RPBE has no dispersion, so it binds large fragments too weakly. A star marks what is adsorbed. Each fragment is alone in its cell on a clean face, where a film that grows is crowded and rough. Energies are electronic, with no zero-point energy unless they say so. The slab is Al72Ni54, with its lowest 72 atoms held, in a cell of 1.49 nm² by 27.5 Å, with a dipole correction. Its k-mesh is 2×2 shifted for structures and 3×3 shifted for energies, which are extrapolated from a Gaussian smearing of 0.2 eV. Each energy had a search for lower electronic states. rev-vdW-DF2's also tested for a magnet, and the other methods have spin only where it found one. Wavenumbers are with the slab held still, so by the reduced mass the stretch of a bond to one of its atoms is too low, by up to about half where that atom is much the lighter. Reactants and products are each at their lowest found, and apart, from runs that aren't among those timed here. For a metal complex that any cycle doses, a whole silane, H2, O2, O3 and N2O, that is only among the forms in which it lands from the gas. Free molecules and solids were relaxed in rev-vdW-DF2 too, in cells and meshes of their own, and each method has one cutoff for them and the slab. Atoms count as bonded within 1.22 times the sum of their covalent radii plus 0.1 Å, and hollows of different stacking aren't told apart.", "search": "The learned potential PET-MAD began 32 scans, and refined the lowest. Another learned potential climbed from 32 copies of the lowest tops. DFT tried 2 of the lowest paths, and a lower one may exist. Moves between sites and conformers are taken to be faster than the step. One calculator jumped between all these structures, which is the likely cause of any warning on its trajectory's energy.", "known_errors": ["Against 15 barriers of small molecules on Ru, Rh, Ir and NiAl, derived from measurements (three are those of functionals that match molecular beams, one of them RPBE), the mean absolute error was 0.41 eV (46% of the mean size) in rev-vdW-DF2, 0.50 (55%) in r²SCAN+rVV10, 0.35 (39%) in optB88-vdW and 0.16 (18%) in RPBE. On average rev-vdW-DF2 put the 7 from the gas 0.56 eV (77%) too low, the 5 splittings on the surface 0.29 eV (31%) too low and the 3 recombinations 0.28 eV (22%) too high. In rev-vdW-DF2, 29 differences between them of over 0.2 eV (0.87 on average) were 58% off, and 86% had the right sign. So rev-vdW-DF2 missed our pass mark (0.2 eV and 25%, with differences under 50% off and 85% right in sign). RPBE met it. Trends between faces are barely tested. No measured case had a halogen, a precursor or a large ligand, or was on Mo or a silicide.", "In all 26 whole reactions that were checked against tabulated enthalpies (of metal halides, carbonyls and RuO₄), all four methods put the way from the gaseous precursor to the film too far uphill, by a mean 1.6 to 1.9 eV a molecule (47% to 57% of the mean size). Their spread doesn't show this error, and how it's shared among the steps is unknown.", "A random 162 steps were searched again on PET-MAD alone, about three times as hard and from another seed. In rev-vdW-DF2 its top was over 0.1 eV lower (about 14% of a typical barrier) in 24, and that much higher in 11. Only 10 of the lower ones were converged saddles that lead to the products, and those were at most 0.5 eV lower.", "As a test of the program alone, VASP made r²SCAN+rVV10 single points on the same structures for 1099 steps of smaller fragments without spin. Its barriers differed from our DFT code's by a mean 0.004 eV (0.6% of their mean size), and by at most 0.03."], "outcome": "The top is a saddle that was converged on DFT's forces, with a negative curvature along its mode. DFT relaxations from its two sides gave the structures before and after it. Those could stop at 0.05 eV/Å, so either may be a shelf and no true minimum. It's the highest point of a path of several stages, not all of which DFT followed.", "top_above_the_reactants_eV": {"rev-vdW-DF2": 0.37, "r²SCAN+rVV10": 0.0, "optB88-vdW": 0.33, "RPBE": 0.58, "range": "0.58 eV, 181% of their mean size (0.37 eV without RPBE)"}, "top_above_the_free_molecule_eV": {"rev-vdW-DF2": -1.97, "r²SCAN+rVV10": -2.14, "optB88-vdW": -2.07, "RPBE": -0.09, "range": "2.05 eV, 131% of their mean size (0.17 eV without RPBE)", "signs": "agree"}, "reaction_energy_eV": {"rev-vdW-DF2": -3.6, "r²SCAN+rVV10": -3.77, "optB88-vdW": -3.6, "RPBE": -3.25, "range": "0.52 eV, 15% of their mean size (0.17 eV without RPBE)", "signs": "agree"}, "rates": {"about": "By transition-state theory, at kT/h over the highest in free energy of the top and the two sides, with no tunnelling, diffusion or count of equivalent paths. Where two fragments meet, a constant is per site, and is to be multiplied by both coverages. The adsorbate's atoms vibrate harmonically on a rigid slab, with imaginary modes and those under 50 cm⁻¹ raised to that, which understates the entropy of what is loosely bound.", "°C": [200, 300, 400], "forward": {"rev-vdW-DF2_zero_point_change_to_the_top_eV": -0.13, "rev-vdW-DF2_prefactor_over_the_top_at_300_°C_per_s": "7.8e+12", "log10_rate_constant_per_s": {"rev-vdW-DF2": [10.3, 10.8, 11.1], "r²SCAN+rVV10": [13.0, 13.1, 13.1], "optB88-vdW": [10.6, 11.1, 11.4], "RPBE": [8.0, 8.9, 9.5], "range": [5.0, 4.2, 3.6], "range_without_RPBE": [2.7, 2.3, 2.0]}}, "backward": {"rev-vdW-DF2_zero_point_change_to_the_top_eV": -0.12, "rev-vdW-DF2_prefactor_over_the_top_at_300_°C_per_s": "1.0e+13", "log10_rate_constant_per_s": {"rev-vdW-DF2": [-28.0, -20.8, -15.8], "r²SCAN+rVV10": [-27.1, -20.0, -15.0], "optB88-vdW": [-27.7, -20.5, -15.5], "RPBE": [-26.6, -19.6, -14.7], "range": [1.4, 1.2, 1.1], "range_without_RPBE": [0.9, 0.8, 0.8]}}, "from_the_gas": {"about": "Of an ideal gas that is trapped at every collision, and then either leaves or takes this step, on 15 sites a nm².", "collisions_per_site_and_s_at_10_Pa": [5200.0, 4700.0, 4300.0], "log10_chance_per_collision": {"rev-vdW-DF2": [0.0, 0.0, 0.0], "r²SCAN+rVV10": [0.0, 0.0, 0.0], "optB88-vdW": [0.0, 0.0, 0.0], "RPBE": [-5.2, -5.5, -5.6], "range": [5.2, 5.5, 5.6], "range_without_RPBE": [0.0, 0.0, 0.0]}}}, "in_rev-vdW-DF2": {"apart": {"Ni(EtCp)2*": "C to 1 Al (×2)", "Ni(EtCp)*": "Ni to 4 Al and 1 Ni", "(EtCp)*": "C to 1 Al (×4)"}, "along_the_path": {"before": {"eV_against_the_top_on_the_structures_mesh": -0.13, "parting_Ni1–C26_Å": 1.97, "bonded": "C to 1 Al (×4)"}, "top": {"eV_against_the_top_on_the_structures_mesh": 0.0, "parting_Ni1–C26_Å": 2.15, "bonded": "C to 1 Al (×4)"}, "after": {"eV_against_the_top_on_the_structures_mesh": -3.28, "parting_Ni1–C26_Å": 4.46, "bonded": "Ni to 4 Al and 1 Ni; C to 1 Al (×4)"}}, "at_the_top": {"bonds_to_the_slab_Å": {"C26–Al(s)": [2.23], "C28–Al(s)": [2.01], "C30–Al(s)": [2.05], "C32–Al(s)": [2.24]}, "own_bonds_Å": {"C2–C6": 1.53, "Ni1–C9": 2.12, "C6–C9": 1.5, "Ni1–C10": 2.12, "C9–C10": 1.44, "Ni1–C12": 2.12, "C10–C12": 1.42, "Ni1–C14": 2.11, "C12–C14": 1.44, "Ni1–C16": 2.13, "C9–C16": 1.43, "C14–C16": 1.43, "C18–C22": 1.53, "C22–C25": 1.49, "Ni1–C26": 2.15, "C25–C26": 1.43, "Ni1–C28": 2.19, "C26–C28": 1.52, "Ni1–H29": 1.67, "C28–H29": 1.18, "C28–C30": 1.57, "C25–C32": 1.42, "C30–C32": 1.53}, "bader_charge_e": -1.97, "bader_charges_e": {"Ni1": 0.5, "C2": 0.03, "C6": 0.07, "C9": -0.09, "C10": -0.12, "C12": -0.11, "C14": -0.13, "C16": -0.13, "C18": 0.02, "C22": 0.03, "C25": -0.03, "C26": -0.51, "C28": -0.62, "C30": -0.56, "C32": -0.43}, "work_function_eV": {"clean": 4.24, "with_it": 3.7}, "moment_of_the_cell_μB": 0.75, "largest_move_of_a_slab_atom_Å": 0.11, "wavenumbers_cm-1": "39i 39 42 64 68 75 80 85 100 119 139 153 178 211 219 233 241 251 269 299 315 351 411 425 448 496 538 560 570 594 632 649 705 740 742 744 755 768 785 807 811 824 851 879 895 909 959 962 970 990 1007 1024 1028 1035 1037 1049 1049 1106 1155 1174 1187 1214 1232 1243 1285 1286 1317 1335 1339 1359 1363 1375 1389 1406 1411 1429 1440 1443 1443 1446 1449 2168 2763 2775 2884 2908 2916 2919 2925 2935 2988 2989 3009 3018 3030 3102 3121 3131 3144", "structure_Å": "Ni1 0.00 0.00 3.22; C2 2.14 -2.93 3.97; H3 2.90 -3.72 3.82; H4 1.40 -3.03 3.15; H5 1.62 -3.15 4.92; C6 2.78 -1.55 3.97; H7 3.30 -1.38 3.01; H8 3.56 -1.51 4.75; C9 1.83 -0.41 4.21; C10 0.75 -0.37 5.17; H11 0.45 -1.18 5.82; C12 0.16 0.93 5.12; H13 -0.67 1.27 5.73; C14 0.86 1.70 4.13; H15 0.65 2.73 3.85; C16 1.90 0.88 3.59; H17 2.67 1.20 2.88; C18 -3.44 2.12 3.54; H19 -2.63 1.97 4.27; H20 -3.01 2.66 2.68; H21 -4.19 2.77 4.00; C22 -4.06 0.79 3.12; H23 -4.53 0.29 3.98; H24 -4.90 0.98 2.42; C25 -3.13 -0.19 2.49; C26 -1.80 0.08 2.04; H27 -1.26 1.05 2.22; C28 -1.08 -1.22 1.75; H29 -0.22 -1.50 2.52; C30 -2.19 -2.32 1.89; H31 -1.98 -3.03 2.71; C32 -3.47 -1.53 2.16; H33 -4.31 -2.02 2.68; Al(s) -2.22 0.79 -0.04; Al(s) -0.21 -1.24 -0.06; Al(s) -2.24 -3.27 0.06; Al(s) -4.28 -1.26 0.08"}}, "notes": ["Ni(EtCp)2* is taken as it lands from the gas, with no full bond from its Ni to the slab. A form with one may be much lower, and may be the one in which it lands on another face.", "Whatever has over nine atoms other than H is in a wider cell than the rest. Each energy is taken against its own cell's clean slab."], "run_times": ["a search for a fragment's poses with the learned potential PET-MAD (159 atoms): 1,637 s on 16 vCPUs (Intel Xeon).", "a search for a step's saddles with the learned potential PET-MAD (159 atoms): 4,515 s on 16 vCPUs (AMD EPYC).", "rev-vdW-DF2 search for a saddle and its ends in our DFT code, with the learned potential PET-MAD choosing the steps, 2 runs (159 atoms): 4,284 to 7,872 s each on 16 vCPUs (AMD EPYC, Intel Xeon).", "rev-vdW-DF2 relaxation of a slab in our DFT code (126 atoms): 69 s on 16 vCPUs (Intel Xeon).", "rev-vdW-DF2 single point on a slab in our DFT code, with a search for lower electronic states, 2 runs (126 atoms): 41 to 721 s each on 16 vCPUs (AMD EPYC).", "r²SCAN+rVV10 single point on a slab in our DFT code, with a search for lower electronic states (126 atoms): 311 s on 16 vCPUs (Intel Xeon).", "optB88-vdW single point on a slab in our DFT code, with a search for lower electronic states (126 atoms): 259 s on 16 vCPUs (Intel Xeon).", "RPBE single point on a slab in our DFT code, with a search for lower electronic states (126 atoms): 196 s on 16 vCPUs (Intel Xeon).", "searches for saddles and their ends with a learned potential, and not DFT (159 atoms): 38 s on one shared H100.", "rev-vdW-DF2 single point on a slab in our DFT code, with a search for lower electronic states (159 atoms): 232 s on 32 vCPUs (AMD EPYC).", "r²SCAN+rVV10 single point on a slab in our DFT code, with a search for lower electronic states (159 atoms): 514 s on 32 vCPUs (AMD EPYC).", "optB88-vdW single point on a slab in our DFT code, with a search for lower electronic states (159 atoms): 551 s on 32 vCPUs (Intel Xeon).", "RPBE single point on a slab in our DFT code, with a search for lower electronic states (159 atoms): 207 s on 32 vCPUs (AMD EPYC).", "rev-vdW-DF2 force constants of an adsorbate by finite differences in our DFT code, 6 runs (159 atoms): 1,271 to 3,423 s each on 16 vCPUs (AMD EPYC, Intel Xeon)."]}